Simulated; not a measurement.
{"conductor": "Ag (fcc)", "space_group": "Fm-3m (225)", "shape": "a free-standing wire along [100]", "atoms_in_the_bare_cut's_repeat": "Ag14", "nominal_diameter_nm_at_r²SCAN's_lattice": 0.87, "series": ["The wires of Ag (fcc) along [100]", "Conductors' bare wires of about 0.8 nm in diameter"], "about": "The ballistic conductance counts the channels that are open along the current, with the atoms at rest. It's the most that this perfect periodic structure could pass, with ideal contacts, and isn't a resistivity: a real line conducts far less once it's longer than a mean free path, and roughness can scatter its surface's states most.", "method": "Plane-wave PAW DFT in VASP, in r²SCAN, PBEsol, RPBE and PBEsol+SOC, at 450 eV, with the datasets Ag, about 11 Å of vacuum and no dipole correction. The structure is r²SCAN's, and in PBEsol and RPBE it's scaled evenly to that method's own bulk volume, without being relaxed again. PBEsol+SOC adds spin–orbit coupling to PBEsol's converged potential, without further self-consistency. The self-consistent run, which gives the work function, has a Gaussian smearing of 0.06 eV, and k-points that span 60 Å or more. In its fixed potential we took the bands and their slopes at 42 k-points in r²SCAN, on a mesh that is 3 times as fine near the Fermi level. Our own script then continued each level linearly across its cell of that mesh, found the chemical potential at 300 K, and averaged the number of open channels over the electrons' energies. The bulk's values are calculated likewise, along the same direction. The nominal diameter and cross-section are those of a cylinder that holds the conductor's atoms at the bulk's mean volume for an atom. The excess energy is at 0 K, over as much of the bulk crystal as its atoms make. 1 fΩ m² is 10⁻¹⁵ Ω m², and one quantum is 77.5 µS.", "structure_found_by": "Of the round cuts of about this diameter through the crystal, we took the one that breaks the fewest bonds for its girth, by a count of bonds and not by DFT. It keeps r²SCAN's bulk lattice along its axis, in the shortest repeat. PBEsol relaxed all its atoms, both as cut and from a shaken start with no symmetry. The shaken one ended no lower, to within 6 meV, so r²SCAN then relaxed the other. Longer repeats and other packings weren't searched, so it needn't be the lowest form, and a real wire might reconstruct or break up. r²SCAN's relaxation has 0.1 eV of smearing, and k-points that span 40 Å or more. With those it also tried a start with parallel moments and one with mixed signs. No moment of 0.1 μB stayed that lowers the cell by 3 meV, so the final runs start with no spin. r²SCAN was also searched again with its final run's settings, from parallel and mixed moments, and the lowest settled state is taken if it's over 3 meV lower, in that method alone and with no further relaxation.", "tests": "Our sums gave free electrons' exact conductance within 1% in one, two and three dimensions, but they can miscount at a node or a small gap, usually upwards, unless the mesh there is very fine. Several metals' bulk conductances are within about 1% of those that a second code, our DFT code, gave by another method, and CoSi's and CuAl2's within 3%. A finer mesh moved most tested bulks' by at most about 1%. In six wires, of Cu, Ru, Mo, NiAl, CoSi and NbAs, a cutoff of 600 eV, 5 Å more vacuum or denser k-points in the self-consistent run moved r²SCAN's conductance by at most 1.3%, its excess energy by 0.2% and its work function by 0.09 eV (2%). Two other settings matter more. ", "lab_check": "The conductance hasn't been checked against measurements. The work functions missed our check, on 24 clean faces of ten elements, in films of 1.5 nm or more, against Derry, Kern and Worth's recommended values (as arXiv:1902.07811 quotes them). On average r²SCAN's were 0.28 eV (5.9%) off, PBEsol's 0.20 eV (4.2%) and RPBE's 0.41 eV (8.7%), mostly too low, where our mark was 5%. Their changes between faces were 38 to 43% off, against a mark of 35%, though about 89% had the right sign.", "results": {"r²SCAN": {"ballistic_conductance_along": {"[100]": {"in_quanta_of_2e2_over_h": 6.95, "per_area_of_the_cross_section_per_fOhm_m2": 0.913, "the_bulk's_per_fOhm_m2": 0.856, "over_the_bulk's": 1.07, "quanta_with_the_chemical_potential_shifted_by_eV": {"-0.2": 4.21, "-0.1": 5.43, "+0.1": 7.91, "+0.2": 7.73}, "conductivity_over_the_bulk's_if_all_states_had_one_lifetime": 0.78}}, "density_of_states_at_the_chemical_potential_per_eV_and_atom_of_the_conductor": 0.448, "the_bulk's_density_of_states": 0.258, "work_function_eV": 3.88, "excess_energy_eV_per_atom": 0.578, "excess_energy_per_nominal_surface_J_m2": 1.16}, "PBEsol": {"lengths_scaled_by": 0.9872, "ballistic_conductance_along": {"[100]": {"in_quanta_of_2e2_over_h": 6.77, "per_area_of_the_cross_section_per_fOhm_m2": 0.913, "the_bulk's_per_fOhm_m2": 0.87, "over_the_bulk's": 1.05, "quanta_with_the_chemical_potential_shifted_by_eV": {"-0.2": 4.17, "-0.1": 5.45, "+0.1": 7.88, "+0.2": 7.5}, "conductivity_over_the_bulk's_if_all_states_had_one_lifetime": 0.775}}, "density_of_states_at_the_chemical_potential_per_eV_and_atom_of_the_conductor": 0.442, "the_bulk's_density_of_states": 0.262, "work_function_eV": 4.05, "excess_energy_eV_per_atom": 0.616, "excess_energy_per_nominal_surface_J_m2": 1.27}, "RPBE": {"lengths_scaled_by": 1.0253, "ballistic_conductance_along": {"[100]": {"in_quanta_of_2e2_over_h": 6.92, "per_area_of_the_cross_section_per_fOhm_m2": 0.864, "the_bulk's_per_fOhm_m2": 0.822, "over_the_bulk's": 1.05, "quanta_with_the_chemical_potential_shifted_by_eV": {"-0.2": 4.07, "-0.1": 5.16, "+0.1": 7.91, "+0.2": 7.71}, "conductivity_over_the_bulk's_if_all_states_had_one_lifetime": 0.777}}, "density_of_states_at_the_chemical_potential_per_eV_and_atom_of_the_conductor": 0.516, "the_bulk's_density_of_states": 0.284, "work_function_eV": 3.76, "excess_energy_eV_per_atom": 0.373, "excess_energy_per_nominal_surface_J_m2": 0.71}, "PBEsol+SOC": {"lengths_scaled_by": 0.9872, "ballistic_conductance_along": {"[100]": {"in_quanta_of_2e2_over_h": 6.77, "per_area_of_the_cross_section_per_fOhm_m2": 0.913, "the_bulk's_per_fOhm_m2": 0.87, "over_the_bulk's": 1.05, "quanta_with_the_chemical_potential_shifted_by_eV": {"-0.2": 4.22, "-0.1": 5.31, "+0.1": 7.88, "+0.2": 7.36}, "conductivity_over_the_bulk's_if_all_states_had_one_lifetime": 0.772}}, "density_of_states_at_the_chemical_potential_per_eV_and_atom_of_the_conductor": 0.454, "the_bulk's_density_of_states": 0.263}}, "agreement_on_the_conductance_per_area": {"[100]": {"range_across_methods_as_percent_of_their_mean": 5, "it_is": "above the bulk's in every method"}}, "inside_the_wire": {"about": "In r²SCAN. The shares of the conductance along [100] weigh each state by its projections on the atoms' spheres, which favour d orbitals.", "a_bond_joins_atoms_of_the_ideal_cut_within_A": 3.48, "percent_of_the_bulk's_bonds_lost": 33, "mean_change_in_a_bond's_length_percent": -1.6, "widest_distance_across_between_nuclei_A": 7.1, "percent_of_atoms_that_lost_a_bond": 86, "percent_of_the_conductance_on_those": 87}, "structure_in_r²SCAN": {"repeat_A": [[4.105, 0.0, 0.0]], "currents'_directions": {"[100]": [1.0, 0.0, 0.0]}, "atoms_A": [["Ag", 0.0, 3.711, 7.951], ["Ag", 2.053, 5.094, 9.334], ["Ag", 2.053, 5.06, 6.398], ["Ag", 2.053, 2.229, 9.457], ["Ag", 0.0, 6.647, 7.985], ["Ag", 2.053, 2.213, 6.555], ["Ag", 0.0, 3.589, 10.817], ["Ag", 0.0, 3.584, 5.151], ["Ag", 0.0, 0.968, 8.026], ["Ag", 0.0, 6.49, 10.833], ["Ag", 0.0, 6.483, 5.178], ["Ag", 2.053, 7.894, 9.463], ["Ag", 2.053, 7.867, 6.563], ["Ag", 2.053, 5.02, 12.078]]}, "run_times": ["r²SCAN relaxation of a bulk crystal, in VASP (1 atoms): 16 s on 16 vCPUs (Intel Xeon).", "r²SCAN bands of a bulk crystal, in VASP (1 atoms): 154 s on 16 vCPUs (AMD EPYC).", "PBEsol relaxation of a bulk crystal, in VASP, 2 runs (1 atoms): 5 to 8 s each on 16 vCPUs (Intel Xeon).", "PBEsol bands of a bulk crystal, in VASP (1 atoms): 69 s on 16 vCPUs (AMD EPYC).", "RPBE relaxation of a bulk crystal, in VASP, 2 runs (1 atoms): 6 to 12 s each on 16 vCPUs (Intel Xeon).", "RPBE bands of a bulk crystal, in VASP (1 atoms): 113 s on 16 vCPUs (Intel Xeon).", "PBEsol bands with spin–orbit coupling of a bulk crystal, in VASP (1 atoms): 325 s on 16 vCPUs (Intel Xeon).", "PBEsol relaxation of a wire, in VASP, 2 runs (14 atoms): 211 to 220 s each on 32 vCPUs (AMD EPYC).", "r²SCAN relaxation of a wire, in VASP (14 atoms): 209 s on 32 vCPUs (AMD EPYC).", "r²SCAN single point of a wire, in VASP, 4 runs (14 atoms): 186 to 458 s each on 32 vCPUs (AMD EPYC, Intel Xeon).", "r²SCAN bands of a wire, in VASP (14 atoms): 937 s on 32 vCPUs (Intel Xeon).", "r²SCAN single point of a bulk crystal, in VASP (1 atoms): 40 s on 16 vCPUs (AMD EPYC).", "PBEsol bands of a wire, in VASP (14 atoms): 228 s on 32 vCPUs (AMD EPYC).", "PBEsol single point of a bulk crystal, in VASP (1 atoms): 21 s on 16 vCPUs (AMD EPYC).", "RPBE bands of a wire, in VASP (14 atoms): 337 s on 32 vCPUs (AMD EPYC).", "RPBE single point of a bulk crystal, in VASP (1 atoms): 35 s on 16 vCPUs (AMD EPYC).", "PBEsol bands with spin–orbit coupling of a wire, in VASP (14 atoms): 1,112 s on 32 vCPUs (AMD EPYC)."]}